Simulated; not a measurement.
{"formula": "Sr3B6O11F2", "space_group": "P2_1", "property": "point defect", "of": {"defect": "Cl on O's site", "site": ["O", "2a", 0.0518, 0.4772, 0.4487]}, "method": {"name": "HSE06 supercell at one k-point, with the atoms held where r²SCAN left them after a search in PBEsol, and corrected for its size", "program": "VASP 6.6.1, with our DFT code for the band gap and the permittivities, and pydefect 0.10.1 for the correction"}, "notes": ["Only the nearest neighbours are listed, so longer bonds may be left out.", "The remaining notes are on the crystal's structure and ground state.", "The gap in r²SCAN is typically 20 to 30% too narrow, by our tests."], "caution": "Some of these results are doubtful; see the notes after them.", "structure": {"cell": {"a": 6.386, "b": 8.251, "c": 9.391, "beta": 101.55}, "sites": [["Sr", "2a", 0.0192, 0, 0.2369], ["Sr", "2a", 0.4354, 0.6391, 0.4683], ["Sr", "2a", 0.4536, 0.1555, 0.9474], ["B", "2a", 0.0094, 0.3154, 0.4439], ["B", "2a", 0.0698, 0.6382, 0.1436], ["B", "2a", 0.1044, 0.8607, 0.9369], ["B", "2a", 0.1078, 0.0988, 0.6272], ["B", "2a", 0.27, 0.3782, 0.2101], ["B", "2a", 0.3289, 0.8543, 0.7334], ["O", "2a", 0.0135, 0.1935, 0.7277], ["O", "2a", 0.0518, 0.4772, 0.4487], ["O", "2a", 0.0779, 0.0367, 0.9571], ["O", "2a", 0.0881, 0.292, 0.1628], ["O", "2a", 0.136, 0.7843, 0.079], ["O", "2a", 0.1622, 0.2111, 0.5148], ["O", "2a", 0.1809, 0.7518, 0.6281], ["O", "2a", 0.2726, 0.5435, 0.2003], ["O", "2a", 0.2959, 0.8265, 0.8785], ["O", "2a", 0.3075, 0.0237, 0.692], ["O", "2a", 0.4518, 0.295, 0.2727], ["F", "2a", 0.3357, 0.4404, 0.9021], ["F", "2a", 0.3722, 0.9209, 0.3884]], "relaxed_in": "r²SCAN", "starting_structure": "a measured one from the Crystallography Open Database"}, "values": {"host_band_gap_eV": 7.24, "stable_charges": [1, -1], "transition_levels": [{"charges": "+1/-1", "above_valence_band_eV": 4.77, "below_conduction_band_eV": 2.48}]}, "ground_state": {"method": "r²SCAN", "program": "our DFT code", "energy_above_hull_meV_per_atom": 0, "magnetic_order": "none"}, "notes_on_the_results": {"notes": ["Charges from +1 to −1 were calculated, in a supercell of 88 atoms whose images lie 10.2 Å apart. There, at one mean-value k-point, away from Γ, VASP relaxed 13 defect structures with PBEsol, and then, with r²SCAN, the best at each charge that the defect held. A relaxation stops, often at its first step in the second functional, once it is predicted to gain under 4 meV more in the first or 8 meV in the second, and that gain is counted. One that runs out of steps may have up to 50 meV left. The size correction (after Kumagai and Oba) uses a static permittivity of 7.3 to 8.6 by axis. Of three sites it is on the one that is lowest at a charge of +1, by 0.18 and 0.36 eV in PBEsol. Its other charges were started only there, and on another site its levels may differ. Of the eleven sites that O has, only three were calculated.", "VASP then ran HSE06 on three of the defect's structures and on the perfect cell, with the atoms held. Those are the states that were stable in r²SCAN or might become so, and the hybrid hasn't tested any other charge. The valence-band top is the perfect cell's highest level, moved by r²SCAN's step from its k-point to the true top, and the gap of 7.2 eV is HSE06's by our DFT code.", "As the Fermi level rises through the gap, the defect's charge goes from +1 to −1. (+1/−1) lies 4.77 eV above the valence-band top and 2.48 eV below the conduction-band bottom. It takes more than one electron at once (negative U), and there the charge 0 lies 0.52 eV higher.", "Counting from the valence-band top, the study from r²SCAN's energies, in the same gap, has (+1/−1) at 4.75 eV.", "At a charge of +1, it has 1 B at 1.78 Å, where O had 2 B at 1.36 to 1.50 Å (of which 1 B is now 2.47 Å away), and lies 0.6 Å off the site. At a charge of −1, it has 2 B at 1.93 to 2.43 Å and 2 Sr at 2.80 Å, where O had 2 B at 1.36 to 1.50 Å and 1 Sr at 2.76 Å, and lies 0.7 Å off the site.", "HSE06 often makes so wide a gap too narrow, by a few tenths of an eV or, in the widest, by over 2 eV, so levels may lie further from one edge or both than is given, and one just inside the true gap may be missed."], "on_the_method": {"known_error": "Twenty donors' levels were 0.13 eV from measured ones on average, but the eight deeper than 0.1 eV were 0.3 off and the worst 1.2."}}, "run_times": {"this_property": ["Our DFT code, r²SCAN single point (44 atoms, 24 k-points): 37 s on 4 vCPUs (Intel Xeon 6975P-C).", "Our DFT code, HSE06 single point (44 atoms, 12 k-points): 64 s on 16 vCPUs (AMD EPYC).", "Our DFT code, r²SCAN single point with band energies (44 atoms, 36 k-points, bands at 4 k-points): 10 s on 16 vCPUs (AMD EPYC).", "Our DFT code, r²SCAN DFPT Γ-point phonons, permittivity and Born charges with their ground state (44 atoms, 24 k-points, further k-points of its own for the field's response): 3.6 min on 16 vCPUs (AMD EPYC).", "pydefect, finite-size charge corrections, 14 runs: 2 to 3 s each on 4 vCPUs (AMD EPYC), summing to 37 s.", "Its runs, timed or not, include those on the perfect crystal, and the semilocal search for the defect's structures."]}}